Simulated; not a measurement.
{"formula": "CuZn8", "space_group": "I4/mmm", "property": "plasma frequency and Fermi velocity", "method": {"name": "r²SCAN", "program": "The DFT code and BoltzTraP2 26.3.1", "known_error": "In our tests on 28 metals, its plasma frequencies missed the measured ones by 13% in the median and were mostly too high, most of all in the magnets Fe and FeSn, at 1.7 and 2.6 times the measured."}, "notes": ["BoltzTraP2 interpolated the bands from 430 irreducible k-points. The sums over the Fermi surface are at 300 K, without spin–orbit coupling. The plasma frequency is Drude's, unscreened. All electrons are taken to have one mean free path λ, which isn't calculated. Correlations that make electrons heavier are left out."], "values": {"plasma_frequency_eV": 9.52, "rms_fermi_velocity_1e5_m_per_s": 12.9, "resistivity_times_mean_free_path_1e-16_ohm_m2": 7.37, "lowest_plasma_frequency_eV": 9.37, "highest_plasma_frequency_eV": 9.81, "resistivity_times_mean_free_path_along_best_axis_1e-16_ohm_m2": 6.97, "resistivity_times_mean_free_path_along_worst_axis_1e-16_ohm_m2": 7.58}, "structure": {"cell": {"a": 8.086, "c": 3.793}, "sites": [["Cu", "2a", 0, 0, 0], ["Zn", "8h", 0.3361, 0.3361, 0], ["Zn", "8i", 0.3304, 0, 0]], "relaxed_in": "r²SCAN", "starting_structure": "a calculated one from the Alexandria database"}, "ground_state": {"method": "r²SCAN", "program": "dft", "energy_above_hull_meV_per_atom": 52, "magnetic_order": "none"}, "notes_on_the_results": {"notes": ["The plasma frequency is 9.37 eV in the ab plane and 9.81 along c, with a root mean square of 9.52. On their own k-mesh, these sums have 0.29 states per eV and atom at the Fermi level.", "The resistivity times λ is 7.58 × 10⁻¹⁶ Ω m² in the ab plane and 6.97 along c, with a harmonic mean of 7.37."]}, "run_times": {"this_property": ["r²SCAN single point with band energies, 2 runs (9 atoms, 375 k-points): 16 s (bands at 78 k-points) and 22 s (bands at 159 k-points) on 4 vCPUs (AMD EPYC).", "r²SCAN single point with band energies, 3 runs (9 atoms, 375 k-points): from 13 s (bands at 320 k-points) to 15 s (bands at 430 k-points) on 16 vCPUs (AMD EPYC), summing to 42 s.", "BoltzTraP2, band interpolation and Boltzmann transport, 3 runs (9 atoms, 7 bands): from 12 s (159 irreducible k-points) to 19 s (430 irreducible k-points) on 4 vCPUs (AMD EPYC), summing to 46 s.", "Together these used 17 vCPU-minutes."]}}